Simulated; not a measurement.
{"formula": "Mg8Ga3Sn2", "space_group": "Cmmm", "property": "Bader charges", "method": {"name": "r²SCAN, with Bader's analysis of the density", "program": "our DFT code", "known_error": "In our tests on over 100 crystals, our DFT code's and VASP's mean charges of an element differed by 0.01 e in the median, and by about 0.3 e at most, in perchlorates, where our DFT code's match a calculation with all the electrons."}, "notes": ["Sites are numbered by element in the order of the structure's list, and are given only where an element's atoms differ by 0.05 e or more.", "A Bader charge is not an oxidation state: in a salt it's usually smaller, and in an alloy it also counts how the atoms share the space.", "Our own script averages the atoms' charges, and gives any maximum of the density on a bond between two like atoms of a non-metal or metalloid to those atoms.", "Electrons between the atoms, as in an electride, count as an atom's unless the density has a maximum there.", "The values leave out spin–orbit coupling."], "values": {"mean_charges_e": {"Mg": 1.49, "Ga": -2.12, "Sn": -2.79}, "charges_of_unlike_sites_e": {"Mg1": 1.47, "Mg2": 1.52, "Mg3": 1.49, "Ga1": -1.14, "Ga2": -2.61}, "mean_basin_volumes_Å3": {"Mg": 8.1, "Ga": 40.5, "Sn": 56.1}}, "structure": {"cell": {"a": 9.387, "b": 13.598, "c": 4.677}, "sites": [["Mg", "4i", 0, 0.1176, 0], ["Mg", "4i", 0, 0.3748, 0], ["Mg", "8q", 0.2471, 0.1214, 0.5], ["Ga", "2c", 0.5, 0, 0.5], ["Ga", "4g", 0.2501, 0, 0], ["Sn", "4j", 0, 0.2473, 0.5]], "relaxed_in": "r²SCAN", "starting_structure": "a calculated one from the Alexandria database"}, "ground_state": {"method": "r²SCAN", "program": "our DFT code", "energy_above_hull_meV_per_atom": 68, "magnetic_order": "none"}, "run_times": {"this_property": ["Our DFT code, r²SCAN single point with Bader charges (13 atoms, 288 k-points): 13 s on 16 vCPUs (AMD EPYC)."]}}